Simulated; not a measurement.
{"formula": "Sc8Ru2Au", "space_group": "Imm2", "property": "plasma frequency and Fermi velocity", "method": {"name": "r²SCAN", "program": "The DFT code and BoltzTraP2 26.3.1", "known_error": "In our tests on 28 metals, its plasma frequencies missed the measured ones by 13% in the median and were mostly too high, most of all in the magnets Fe and FeSn, at 1.7 and 2.6 times the measured."}, "notes": ["BoltzTraP2 interpolated the bands from 408 irreducible k-points. The sums over the Fermi surface are at 300 K, without spin–orbit coupling. The plasma frequency is Drude's, unscreened. All electrons are taken to have one mean free path λ, which isn't calculated. Correlations that make electrons heavier are left out."], "values": {"plasma_frequency_eV": 1.65, "rms_fermi_velocity_1e5_m_per_s": 1.81, "resistivity_times_mean_free_path_1e-16_ohm_m2": 36.0, "lowest_plasma_frequency_eV": 1.08, "highest_plasma_frequency_eV": 2.33, "resistivity_times_mean_free_path_along_best_axis_1e-16_ohm_m2": 19.1, "resistivity_times_mean_free_path_along_worst_axis_1e-16_ohm_m2": 72.7}, "structure": {"cell": {"a": 4.806, "b": 14.636, "c": 6.425}, "sites": [["Sc", "2a", 0, 0, 0], ["Sc", "2b", 0, 0.5, 0.2099], ["Sc", "4d", 0, 0.1613, 0.6303], ["Sc", "4d", 0, 0.2089, 0.095], ["Sc", "4d", 0, 0.3883, 0.7751], ["Ru", "4d", 0, 0.3296, 0.3988], ["Au", "2a", 0, 0, 0.4177]], "relaxed_in": "r²SCAN", "starting_structure": "a calculated one from the Alexandria database"}, "ground_state": {"method": "r²SCAN", "program": "dft", "energy_above_hull_meV_per_atom": 23, "magnetic_order": "none"}, "notes_on_the_results": {"notes": ["The plasma frequency is 2.33 eV along a, 1.26 along c and 1.08 along b, with a root mean square of 1.65. On their own k-mesh, these sums have 0.65 states per eV and atom at the Fermi level.", "The resistivity times λ is 19.1 × 10⁻¹⁶ Ω m² along a, 57.8 along c and 72.7 along b, with a harmonic mean of 36.0."]}, "run_times": {"this_property": ["r²SCAN single point with band energies, 5 runs (11 atoms, 192 k-points): from 14 s (bands at 65 k-points) to 51 s (bands at 320 k-points) on 16 vCPUs (AMD EPYC), summing to 2.7 min.", "BoltzTraP2, band interpolation and Boltzmann transport, 3 runs (11 atoms, 7 bands): from 3 s (65 irreducible k-points) to 3 s (408 irreducible k-points) on 4 vCPUs (Intel Xeon), summing to 9 s.", "Together these used 44 vCPU-minutes."]}}